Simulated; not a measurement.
{"material": "amorphous LuNbO₄ on 4H-SiC", "family": "amorphous insulators on GaN and silicon carbide", "design": {"channel": "4H-SiC", "host": "Nb", "guest": "Lu", "share": 0.5, "nitrogen": 0}, "what": "one periodic stack of amorphous LuNbO₄ and 4H-SiC(0001), with two interfaces", "formula": "Lu15Nb15C120H24O72Si120", "method": "Quenched from the melt with the learned potential PET-MAD, and partly relaxed in r²SCAN with the channel's inner planes held. The barriers use this stack's line-up, HSE06 edges for the channel, and dielectric-dependent PBE0 edges for the vibrating glass. The channel is two mirrored halves, whose backs are capped with hydrogen and face each other across a gap.", "check_against_measurements": {"summary": "Barriers for holes were compared with 18 photoemission values from three groups, mostly of simple oxides on GaN. A change of insulator within one group's values was 0.63 eV off, against 1.03 eV for predicting no change, but among the metal oxides alone it was hardly better than predicting no change. Barriers for electrons failed the same check (1.6 eV off, no better than no change), and oxynitrides, the interface's own dipole and the other properties are unchecked.", "properties": {"barrier for holes": {"bar": "missed, with an error in a change of 0.63 eV, where 0.5 was allowed and predicting no change gives 1.03", "least_change_taken_as_resolved": "0.65 eV"}}, "failed": {"barrier for electrons": "an error in a change of 1.63 eV, against a bar of 0.50 and 1.60 for predicting no change"}}, "known_limit": "Against 12 measured cases on GaN and SiC, ten of this method's conduction edges were within about 0.8 eV, as often high as low. MgO's was about 3 eV too low, and that of an oxide of Al and Ti 1.5 eV too high. So a change in the barrier for electrons between insulators was no better than predicting none.", "caveats": ["By our own rule, a cell is partly crystallised if its cations' strongest Bragg peak is over half a perfect crystal's. Glassy ones have 0.15 to 0.4 of it, and some lie between.", "The hybrid's gaps of these glasses can miss those of real films by about 2 eV either way. Silica's is 9.9 eV against a measured 8.9 (Afanas'ev and Stesmans, 2000), and MgO's barriers on GaN are 2.3 eV for holes and 0.1 for electrons, against a measured 1.2 and 2.8 (Supardan and colleagues, 2019)."], "quench_ps": 13.8, "partly_crystallised": false, "strongest_bragg_peak_of_the_cations": 0.307, "barriers_ev": {"electrons": -0.393, "holes": 2.66}, "r2scan_gap_at_one_k_point_ev": 1.77, "largest_force_left_ev_angstrom": 0.266, "structure_from_learned_potential": {"lattice_angstrom": [[9.228, 5.328, 0.0], [-9.228, 5.328, 0.0], [0.0, 0.0, 44.356]], "sites_fractional": [["Si", 0.9985, 0.5015, 0.6179], ["Si", 0.1634, 0.8344, 0.619], ["Si", 0.0009, 0.0045, 0.6174], ["Si", 0.166, 0.3366, 0.6171], ["Si", 0.3316, 0.6713, 0.6178], ["Si", 0.3312, 0.1667, 0.6179], ["Si", 0.4985, 0.5031, 0.6174], ["Si", 0.6645, 0.8351, 0.6161], ["Si", 0.4979, 0.0013, 0.6194], ["Si", 0.6619, 0.3343, 0.6178], ["Si", 0.8296, 0.6681, 0.6174], ["Si", 0.8346, 0.1737, 0.6196], ["C", 0.1636, 0.6684, 0.6038], ["C", 0.3314, 0.0013, 0.6039], ["C", 0.1671, 0.1698, 0.6033], ["C", 0.3326, 0.5029, 0.6036], ["C", 0.4991, 0.8367, 0.6034], ["C", 0.4965, 0.3348, 0.6037], ["C", 0.6641, 0.6675, 0.6027], ["C", 0.8332, 0.0047, 0.6045], ["C", 0.6659, 0.169, 0.6048], ["C", 0.8307, 0.5009, 0.6043], ["C", 0.997, 0.8351, 0.6041], ["C", 1.0, 0.336, 0.6034], ["Si", 0.1661, 0.667, 0.5614], ["Si", 0.333, 0.0001, 0.5616], ["Si", 0.167, 0.1671, 0.561], ["Si", 0.3332, 0.5005, 0.5611], ["Si", 0.4995, 0.8341, 0.5611], ["Si", 0.4991, 0.3333, 0.5611], ["Si", 0.666, 0.6664, 0.5607], ["Si", 0.8334, 0.0013, 0.5614], ["Si", 0.6665, 0.1669, 0.5618], ["Si", 0.8329, 0.5, 0.5614], ["Si", 0.9996, 0.8337, 0.5614], ["Si", 0.9999, 0.3338, 0.5611], ["C", 0.1667, 0.5, 0.547], ["C", 0.3333, 0.8333, 0.547], ["C", 0.1667, 1.0, 0.547], ["C", 0.3333, 0.3333, 0.547], ["C", 0.5, 0.6667, 0.547], ["C", 0.5, 0.1667, 0.547], ["C", 0.6667, 0.5, 0.547], ["C", 0.8333, 0.8333, 0.547], ["C", 0.6667, 1.0, 0.547], ["C", 0.8333, 0.3333, 0.547], ["C", 0.0, 0.6667, 0.547], ["C", 0.0, 0.1667, 0.547], ["Si", 0.1667, 0.5, 0.5043], ["Si", 0.3333, 0.8333, 0.5043], ["Si", 0.1667, 1.0, 0.5043], ["Si", 0.3333, 0.3333, 0.5043], ["Si", 0.5, 0.6667, 0.5043], ["Si", 0.5, 0.1667, 0.5043], ["Si", 0.6667, 0.5, 0.5043], ["Si", 0.8333, 0.8333, 0.5043], ["Si", 0.6667, 1.0, 0.5043], ["Si", 0.8333, 0.3333, 0.5043], ["Si", 0.0, 0.6667, 0.5043], ["Si", 0.0, 0.1667, 0.5043], ["C", 0.1667, 0.6667, 0.4901], ["C", 0.3333, 0.0, 0.4901], ["C", 0.1667, 0.1667, 0.4901], ["C", 0.3333, 0.5, 0.4901], ["C", 0.5, 0.8333, 0.4901], ["C", 0.5, 0.3333, 0.4901], ["C", 0.6667, 0.6667, 0.4901], ["C", 0.8333, 0.0, 0.4901], ["C", 0.6667, 0.1667, 0.4901], ["C", 0.8333, 0.5, 0.4901], ["C", 0.0, 0.8333, 0.4901], ["C", 0.0, 0.3333, 0.4901], ["Si", 0.1667, 0.6667, 0.4475], ["Si", 0.3333, 0.0, 0.4475], ["Si", 0.1667, 0.1667, 0.4475], ["Si", 0.3333, 0.5, 0.4475], ["Si", 0.5, 0.8333, 0.4475], ["Si", 0.5, 0.3333, 0.4475], ["Si", 0.6667, 0.6667, 0.4475], ["Si", 0.8333, 0.0, 0.4475], ["Si", 0.6667, 0.1667, 0.4475], ["Si", 0.8333, 0.5, 0.4475], ["Si", 0.0, 0.8333, 0.4475], ["Si", 0.0, 0.3333, 0.4475], ["C", 1.0, 0.5, 0.4335], ["C", 0.1667, 0.8333, 0.4335], ["C", 0.0, 0.0, 0.4335], ["C", 0.1667, 0.3333, 0.4335], ["C", 0.3333, 0.6667, 0.4335], ["C", 0.3333, 0.1667, 0.4335], ["C", 0.5, 0.5, 0.4335], ["C", 0.6667, 0.8333, 0.4335], ["C", 0.5, 1.0, 0.4335], ["C", 0.6667, 0.3333, 0.4335], ["C", 0.8333, 0.6667, 0.4335], ["C", 0.8333, 0.1667, 0.4335], ["Si", 1.0, 0.5, 0.3908], ["Si", 0.1667, 0.8333, 0.3908], ["Si", 0.0, 0.0, 0.3908], ["Si", 0.1667, 0.3333, 0.3908], ["Si", 0.3333, 0.6667, 0.3908], ["Si", 0.3333, 0.1667, 0.3908], ["Si", 0.5, 0.5, 0.3908], ["Si", 0.6667, 0.8333, 0.3908], ["Si", 0.5, 1.0, 0.3908], ["Si", 0.6667, 0.3333, 0.3908], ["Si", 0.8333, 0.6667, 0.3908], ["Si", 0.8333, 0.1667, 0.3908], ["C", 0.1667, 0.6667, 0.3765], ["C", 0.3333, 0.0, 0.3765], ["C", 0.1667, 0.1667, 0.3765], ["C", 0.3333, 0.5, 0.3765], ["C", 0.5, 0.8333, 0.3765], ["C", 0.5, 0.3333, 0.3765], ["C", 0.6667, 0.6667, 0.3765], ["C", 0.8333, 0.0, 0.3765], ["C", 0.6667, 0.1667, 0.3765], ["C", 0.8333, 0.5, 0.3765], ["C", 0.0, 0.8333, 0.3765], ["C", 0.0, 0.3333, 0.3765], ["H", 0.1667, 0.6667, 0.3524], ["H", 0.3333, 0.0, 0.3524], ["H", 0.1667, 0.1667, 0.3524], ["H", 0.3333, 0.5, 0.3524], ["H", 0.5, 0.8333, 0.3524], ["H", 0.5, 0.3333, 0.3524], ["H", 0.6667, 0.6667, 0.3524], ["H", 0.8333, 0.0, 0.3524], ["H", 0.6667, 0.1667, 0.3524], ["H", 0.8333, 0.5, 0.3524], ["H", 0.0, 0.8333, 0.3524], ["H", 0.0, 0.3333, 0.3524], ["Si", 0.9967, 0.4965, 0.9999], ["Si", 0.1652, 0.8295, 0.9998], ["Si", 0.0113, 0.004, 0.9973], ["Si", 0.1675, 0.3363, 0.9991], ["Si", 0.3313, 0.6634, 0.9989], ["Si", 0.3373, 0.1669, 0.0026], ["Si", 0.4982, 0.4996, 0.0011], ["Si", 0.6681, 0.8297, 0.998], ["Si", 0.499, 0.9984, 0.9994], ["Si", 0.667, 0.3309, 0.0016], ["Si", 0.8295, 0.6625, 0.9994], ["Si", 0.8325, 0.1652, 0.0004], ["C", 0.1651, 0.6629, 0.0139], ["C", 0.3321, 0.9967, 0.0147], ["C", 0.1696, 0.17, 0.0138], ["C", 0.3315, 0.4999, 0.0144], ["C", 0.5008, 0.8307, 0.0127], ["C", 0.5026, 0.3339, 0.0152], ["C", 0.6666, 0.6665, 0.0143], ["C", 0.8373, 0.9987, 0.0115], ["C", 0.6661, 0.1639, 0.0146], ["C", 0.8329, 0.4984, 0.0146], ["C", 0.9988, 0.8325, 0.0129], ["C", 0.9991, 0.3314, 0.0141], ["Si", 0.1664, 0.6659, 0.0565], ["Si", 0.333, 0.999, 0.0569], ["Si", 0.1666, 0.1672, 0.0566], ["Si", 0.3326, 0.5002, 0.0567], ["Si", 0.5001, 0.8324, 0.056], ["Si", 0.5007, 0.3337, 0.0573], ["Si", 0.6668, 0.6672, 0.0566], ["Si", 0.8343, 0.9993, 0.0557], ["Si", 0.6664, 0.1661, 0.0569], ["Si", 0.8335, 0.5, 0.0569], ["Si", 0.9997, 0.8335, 0.056], ["Si", 0.0, 0.3332, 0.0566], ["C", 0.1667, 0.5, 0.0708], ["C", 0.3333, 0.8333, 0.0708], ["C", 0.1667, 1.0, 0.0708], ["C", 0.3333, 0.3333, 0.0708], ["C", 0.5, 0.6667, 0.0708], ["C", 0.5, 0.1667, 0.0708], ["C", 0.6667, 0.5, 0.0708], ["C", 0.8333, 0.8333, 0.0708], ["C", 0.6667, 1.0, 0.0708], ["C", 0.8333, 0.3333, 0.0708], ["C", 0.0, 0.6667, 0.0708], ["C", 0.0, 0.1667, 0.0708], ["Si", 0.1667, 0.5, 0.1135], ["Si", 0.3333, 0.8333, 0.1135], ["Si", 0.1667, 1.0, 0.1135], ["Si", 0.3333, 0.3333, 0.1135], ["Si", 0.5, 0.6667, 0.1135], ["Si", 0.5, 0.1667, 0.1135], ["Si", 0.6667, 0.5, 0.1135], ["Si", 0.8333, 0.8333, 0.1135], ["Si", 0.6667, 1.0, 0.1135], ["Si", 0.8333, 0.3333, 0.1135], ["Si", 0.0, 0.6667, 0.1135], ["Si", 0.0, 0.1667, 0.1135], ["C", 0.1667, 0.6667, 0.1277], ["C", 0.3333, 0.0, 0.1277], ["C", 0.1667, 0.1667, 0.1277], ["C", 0.3333, 0.5, 0.1277], ["C", 0.5, 0.8333, 0.1277], ["C", 0.5, 0.3333, 0.1277], ["C", 0.6667, 0.6667, 0.1277], ["C", 0.8333, 0.0, 0.1277], ["C", 0.6667, 0.1667, 0.1277], ["C", 0.8333, 0.5, 0.1277], ["C", 0.0, 0.8333, 0.1277], ["C", 0.0, 0.3333, 0.1277], ["Si", 0.1667, 0.6667, 0.1703], ["Si", 0.3333, 0.0, 0.1703], ["Si", 0.1667, 0.1667, 0.1703], ["Si", 0.3333, 0.5, 0.1703], ["Si", 0.5, 0.8333, 0.1703], ["Si", 0.5, 0.3333, 0.1703], ["Si", 0.6667, 0.6667, 0.1703], ["Si", 0.8333, 0.0, 0.1703], ["Si", 0.6667, 0.1667, 0.1703], ["Si", 0.8333, 0.5, 0.1703], ["Si", 0.0, 0.8333, 0.1703], ["Si", 0.0, 0.3333, 0.1703], ["C", 1.0, 0.5, 0.1844], ["C", 0.1667, 0.8333, 0.1844], ["C", 0.0, 0.0, 0.1844], ["C", 0.1667, 0.3333, 0.1844], ["C", 0.3333, 0.6667, 0.1844], ["C", 0.3333, 0.1667, 0.1844], ["C", 0.5, 0.5, 0.1844], ["C", 0.6667, 0.8333, 0.1844], ["C", 0.5, 1.0, 0.1844], ["C", 0.6667, 0.3333, 0.1844], ["C", 0.8333, 0.6667, 0.1844], ["C", 0.8333, 0.1667, 0.1844], ["Si", 1.0, 0.5, 0.2271], ["Si", 0.1667, 0.8333, 0.2271], ["Si", 0.0, 0.0, 0.2271], ["Si", 0.1667, 0.3333, 0.2271], ["Si", 0.3333, 0.6667, 0.2271], ["Si", 0.3333, 0.1667, 0.2271], ["Si", 0.5, 0.5, 0.2271], ["Si", 0.6667, 0.8333, 0.2271], ["Si", 0.5, 1.0, 0.2271], ["Si", 0.6667, 0.3333, 0.2271], ["Si", 0.8333, 0.6667, 0.2271], ["Si", 0.8333, 0.1667, 0.2271], ["C", 0.1667, 0.6667, 0.2413], ["C", 0.3333, 0.0, 0.2413], ["C", 0.1667, 0.1667, 0.2413], ["C", 0.3333, 0.5, 0.2413], ["C", 0.5, 0.8333, 0.2413], ["C", 0.5, 0.3333, 0.2413], ["C", 0.6667, 0.6667, 0.2413], ["C", 0.8333, 0.0, 0.2413], ["C", 0.6667, 0.1667, 0.2413], ["C", 0.8333, 0.5, 0.2413], ["C", 0.0, 0.8333, 0.2413], ["C", 0.0, 0.3333, 0.2413], ["H", 0.1667, 0.6667, 0.2654], ["H", 0.3333, 0.0, 0.2654], ["H", 0.1667, 0.1667, 0.2654], ["H", 0.3333, 0.5, 0.2654], ["H", 0.5, 0.8333, 0.2654], ["H", 0.5, 0.3333, 0.2654], ["H", 0.6667, 0.6667, 0.2654], ["H", 0.8333, 0.0, 0.2654], ["H", 0.6667, 0.1667, 0.2654], ["H", 0.8333, 0.5, 0.2654], ["H", 0.0, 0.8333, 0.2654], ["H", 0.0, 0.3333, 0.2654], ["O", 0.6487, 0.5107, 0.7056], ["O", 0.9919, 0.9761, 0.8408], ["O", 0.3307, 0.6712, 0.6538], ["Nb", 0.5137, 0.2912, 0.8185], ["Nb", 0.6901, 0.7987, 0.9181], ["O", 0.1586, 0.2574, 0.8449], ["O", 0.3969, 0.2788, 0.9126], ["O", 0.7881, 0.9633, 0.8842], ["O", 0.1548, 0.6524, 0.9158], ["O", 0.9576, 0.6233, 0.8574], ["O", 0.4942, 0.5747, 0.7629], ["O", 0.1193, 0.1608, 0.9011], ["O", 0.9631, 0.2021, 0.7915], ["Lu", 0.629, 0.0191, 0.872], ["O", 0.3721, 0.1875, 0.8471], ["O", 0.1665, 0.3529, 0.962], ["O", 0.5287, 0.6955, 0.7049], ["O", 0.7813, 0.8767, 0.7576], ["Nb", 0.056, 0.329, 0.8215], ["Nb", 0.9568, 0.3556, 0.687], ["O", 0.827, 0.3599, 0.7136], ["Nb", 0.9676, 0.9067, 0.7395], ["O", 0.699, 0.4162, 0.8367], ["O", 0.8493, 0.1984, 0.656], ["O", 0.9761, 0.741, 0.7399], ["Lu", 0.5974, 0.4483, 0.934], ["O", 0.8746, 0.8229, 0.9138], ["O", 0.3189, 0.8903, 0.7304], ["Lu", 0.3536, 0.8491, 0.9322], ["O", 0.0881, 0.7809, 0.8075], ["O", 0.0417, 0.983, 0.7782], ["Lu", 0.562, 0.8049, 0.7458], ["Lu", 0.3479, 0.3636, 0.8744], ["Lu", 0.7587, 0.2141, 0.7908], ["O", 0.8358, 0.8484, 0.7036], ["O", 0.9245, 0.4015, 0.8236], ["O", 0.5881, 0.6097, 0.9051], ["O", 0.3803, 0.7373, 0.7795], ["O", 0.0215, 0.0308, 0.6542], ["O", 0.3671, 0.2038, 0.7869], ["O", 0.4302, 0.8834, 0.8474], ["O", 0.2718, 0.4782, 0.9005], ["O", 0.6742, 0.8237, 0.9605], ["O", 0.4905, 0.9987, 0.6555], ["Lu", 0.7933, 0.4955, 0.7425], ["O", 0.5659, 0.1391, 0.8185], ["O", 0.8104, 0.6676, 0.6542], ["O", 0.9875, 0.4885, 0.6548], ["Nb", 0.1372, 0.1674, 0.6842], ["O", 0.1338, 0.0284, 0.7134], ["Lu", 0.4508, 0.1027, 0.7546], ["Nb", 0.4318, 0.5789, 0.8], ["O", 0.503, 0.5077, 0.6554], ["O", 0.5742, 0.7634, 0.813], ["O", 0.8244, 0.1765, 0.963], ["O", 0.4941, 0.997, 0.9633], ["O", 0.4578, 0.4558, 0.8276], ["O", 0.7067, 0.0194, 0.8217], ["O", 0.2317, 0.9625, 0.914], ["O", 0.1608, 0.8185, 0.9633], ["O", 0.0552, 0.0247, 0.9607], ["Nb", 0.4923, 0.914, 0.8087], ["O", 0.6011, 0.0202, 0.7656], ["O", 0.5422, 0.8627, 0.9072], ["O", 0.477, 0.184, 0.7085], ["O", 0.7939, 0.678, 0.8048], ["O", 0.3272, 0.3284, 0.6994], ["O", 0.6486, 0.3201, 0.771], ["Nb", 0.1699, 0.4946, 0.9314], ["O", 0.673, 0.3281, 0.9639], ["O", 0.4931, 0.4989, 0.9653], ["O", 0.3365, 0.9451, 0.7913], ["Lu", 0.1793, 0.7442, 0.7656], ["O", 0.3168, 0.656, 0.9613], ["Nb", 0.6923, 0.7068, 0.6811], ["Lu", 0.8517, 0.4066, 0.8713], ["O", 0.0078, 0.2012, 0.7037], ["O", 0.6678, 0.823, 0.6529], ["Lu", 0.3234, 0.5318, 0.6858], ["Lu", 0.3243, 0.9618, 0.6846], ["Nb", 0.2245, 0.11, 0.9322], ["O", 0.1597, 0.8373, 0.6551], ["O", 0.6373, 0.3357, 0.6547], ["Lu", 0.9837, 0.7081, 0.9296], ["O", 0.8109, 0.4808, 0.9145], ["O", 0.9787, 0.3606, 0.912], ["O", 0.9152, 0.2208, 0.8589], ["O", 0.9845, 0.4824, 0.9625], ["Lu", 0.8178, 0.8918, 0.8054], ["Nb", 0.9798, 0.0905, 0.8712], ["Nb", 0.5109, 0.3397, 0.6846], ["O", 0.1276, 0.4885, 0.7066], ["Lu", 0.1968, 0.0186, 0.814], ["O", 0.3485, 0.1692, 0.9658], ["Nb", 0.9146, 0.6081, 0.8161], ["Nb", 0.8086, 0.3051, 0.936], ["O", 0.956, 0.5416, 0.7759], ["O", 0.1675, 0.3369, 0.6547], ["O", 0.2236, 0.4929, 0.8071], ["O", 0.3298, 0.171, 0.6561], ["O", 0.8172, 0.6439, 0.9631], ["O", 0.6955, 0.2057, 0.9011]]}, "structure_after_r2scan": {"lattice_angstrom": [[9.228, 5.328, 0.0], [-9.228, 5.328, 0.0], [0.0, 0.0, 44.356]], "sites_fractional": [["Si", 0.9984, 0.4997, 0.618], ["Si", 0.163, 0.8326, 0.6189], ["Si", 0.0003, 0.0023, 0.6174], ["Si", 0.165, 0.3341, 0.6173], ["Si", 0.3313, 0.6697, 0.6181], ["Si", 0.3306, 0.1645, 0.6177], ["Si", 0.4981, 0.5009, 0.6173], ["Si", 0.6644, 0.8329, 0.6165], ["Si", 0.4983, 0.9994, 0.6192], ["Si", 0.6613, 0.332, 0.6177], ["Si", 0.8294, 0.6657, 0.6172], ["Si", 0.8341, 0.1716, 0.6195], ["C", 0.1635, 0.6669, 0.604], ["C", 0.3314, 0.9995, 0.604], ["C", 0.1665, 0.168, 0.6035], ["C", 0.332, 0.5011, 0.6041], ["C", 0.4992, 0.8345, 0.6037], ["C", 0.4962, 0.3331, 0.6037], ["C", 0.6639, 0.6658, 0.6028], ["C", 0.8324, 0.0025, 0.6048], ["C", 0.6657, 0.1673, 0.6048], ["C", 0.8306, 0.499, 0.6044], ["C", 0.9968, 0.8334, 0.6042], ["C", 0.9997, 0.3344, 0.6036], ["Si", 0.1661, 0.6667, 0.5614], ["Si", 0.333, 0.9998, 0.5615], ["Si", 0.1669, 0.1669, 0.561], ["Si", 0.3331, 0.5002, 0.5612], ["Si", 0.4996, 0.8336, 0.5612], ["Si", 0.499, 0.333, 0.561], ["Si", 0.6659, 0.6662, 0.5607], ["Si", 0.8331, 0.0008, 0.5615], ["Si", 0.6666, 0.1666, 0.5617], ["Si", 0.8329, 0.4996, 0.5613], ["Si", 0.9995, 0.8333, 0.5613], ["Si", 0.9999, 0.3335, 0.5612], ["C", 0.1667, 0.5, 0.547], ["C", 0.3333, 0.8333, 0.547], ["C", 0.1667, 1.0, 0.547], ["C", 0.3333, 0.3333, 0.547], ["C", 0.5, 0.6667, 0.547], ["C", 0.5, 0.1667, 0.547], ["C", 0.6667, 0.5, 0.547], ["C", 0.8333, 0.8333, 0.547], ["C", 0.6667, 1.0, 0.547], ["C", 0.8333, 0.3333, 0.547], ["C", 0.0, 0.6667, 0.547], ["C", 0.0, 0.1667, 0.547], ["Si", 0.1667, 0.5, 0.5043], ["Si", 0.3333, 0.8333, 0.5043], ["Si", 0.1667, 1.0, 0.5043], ["Si", 0.3333, 0.3333, 0.5043], ["Si", 0.5, 0.6667, 0.5043], ["Si", 0.5, 0.1667, 0.5043], ["Si", 0.6667, 0.5, 0.5043], ["Si", 0.8333, 0.8333, 0.5043], ["Si", 0.6667, 1.0, 0.5043], ["Si", 0.8333, 0.3333, 0.5043], ["Si", 0.0, 0.6667, 0.5043], ["Si", 0.0, 0.1667, 0.5043], ["C", 0.1667, 0.6667, 0.4901], ["C", 0.3333, 0.0, 0.4901], ["C", 0.1667, 0.1667, 0.4901], ["C", 0.3333, 0.5, 0.4901], ["C", 0.5, 0.8333, 0.4901], ["C", 0.5, 0.3333, 0.4901], ["C", 0.6667, 0.6667, 0.4901], ["C", 0.8333, 0.0, 0.4901], ["C", 0.6667, 0.1667, 0.4901], ["C", 0.8333, 0.5, 0.4901], ["C", 0.0, 0.8333, 0.4901], ["C", 0.0, 0.3333, 0.4901], ["Si", 0.1667, 0.6667, 0.4475], ["Si", 0.3333, 0.0, 0.4475], ["Si", 0.1667, 0.1667, 0.4475], ["Si", 0.3333, 0.5, 0.4475], ["Si", 0.5, 0.8333, 0.4475], ["Si", 0.5, 0.3333, 0.4475], ["Si", 0.6667, 0.6667, 0.4475], ["Si", 0.8333, 0.0, 0.4475], ["Si", 0.6667, 0.1667, 0.4475], ["Si", 0.8333, 0.5, 0.4475], ["Si", 0.0, 0.8333, 0.4475], ["Si", 0.0, 0.3333, 0.4475], ["C", 1.0, 0.5, 0.4335], ["C", 0.1667, 0.8333, 0.4335], ["C", 0.0, 0.0, 0.4335], ["C", 0.1667, 0.3333, 0.4335], ["C", 0.3333, 0.6667, 0.4335], ["C", 0.3333, 0.1667, 0.4335], ["C", 0.5, 0.5, 0.4335], ["C", 0.6667, 0.8333, 0.4335], ["C", 0.5, 1.0, 0.4335], ["C", 0.6667, 0.3333, 0.4335], ["C", 0.8333, 0.6667, 0.4335], ["C", 0.8333, 0.1667, 0.4335], ["Si", 1.0, 0.5, 0.3908], ["Si", 0.1667, 0.8333, 0.3908], ["Si", 0.0, 0.0, 0.3908], ["Si", 0.1667, 0.3333, 0.3908], ["Si", 0.3333, 0.6667, 0.3908], ["Si", 0.3333, 0.1667, 0.3908], ["Si", 0.5, 0.5, 0.3908], ["Si", 0.6667, 0.8333, 0.3908], ["Si", 0.5, 1.0, 0.3908], ["Si", 0.6667, 0.3333, 0.3908], ["Si", 0.8333, 0.6667, 0.3908], ["Si", 0.8333, 0.1667, 0.3908], ["C", 0.1667, 0.6667, 0.3765], ["C", 0.3333, 0.0, 0.3765], ["C", 0.1667, 0.1667, 0.3765], ["C", 0.3333, 0.5, 0.3765], ["C", 0.5, 0.8333, 0.3765], ["C", 0.5, 0.3333, 0.3765], ["C", 0.6667, 0.6667, 0.3765], ["C", 0.8333, 0.0, 0.3765], ["C", 0.6667, 0.1667, 0.3765], ["C", 0.8333, 0.5, 0.3765], ["C", 0.0, 0.8333, 0.3765], ["C", 0.0, 0.3333, 0.3765], ["H", 0.1667, 0.6667, 0.3524], ["H", 0.3333, 0.0, 0.3524], ["H", 0.1667, 0.1667, 0.3524], ["H", 0.3333, 0.5, 0.3524], ["H", 0.5, 0.8333, 0.3524], ["H", 0.5, 0.3333, 0.3524], ["H", 0.6667, 0.6667, 0.3524], ["H", 0.8333, 0.0, 0.3524], ["H", 0.6667, 0.1667, 0.3524], ["H", 0.8333, 0.5, 0.3524], ["H", 0.0, 0.8333, 0.3524], ["H", 0.0, 0.3333, 0.3524], ["Si", 0.9984, 0.4968, 0.9998], ["Si", 0.1667, 0.8294, 0.0002], ["Si", 0.0123, 0.0037, 0.9981], ["Si", 0.1685, 0.3365, 0.9993], ["Si", 0.3329, 0.6633, 0.999], ["Si", 0.3386, 0.1677, 0.0024], ["Si", 0.5, 0.5001, 0.001], ["Si", 0.6702, 0.8311, 0.9982], ["Si", 0.5, 0.999, 0.9995], ["Si", 0.6685, 0.3312, 0.0017], ["Si", 0.8322, 0.6648, 0.9991], ["Si", 0.8337, 0.1656, 0.0005], ["C", 0.1667, 0.6629, 0.0138], ["C", 0.3332, 0.9975, 0.0146], ["C", 0.1708, 0.1706, 0.0139], ["C", 0.3333, 0.5, 0.0143], ["C", 0.5021, 0.8312, 0.0125], ["C", 0.504, 0.3343, 0.0151], ["C", 0.6683, 0.667, 0.0141], ["C", 0.8388, 0.9996, 0.0116], ["C", 0.6672, 0.164, 0.0146], ["C", 0.8345, 0.4997, 0.0142], ["C", 0.0007, 0.8328, 0.0132], ["C", 0.0002, 0.3317, 0.014], ["Si", 0.1665, 0.6656, 0.0565], ["Si", 0.3331, 0.9991, 0.0569], ["Si", 0.1669, 0.1674, 0.0566], ["Si", 0.3329, 0.5001, 0.0567], ["Si", 0.5002, 0.8323, 0.0559], ["Si", 0.501, 0.3337, 0.0573], ["Si", 0.6671, 0.6671, 0.0565], ["Si", 0.8345, 0.9995, 0.0559], ["Si", 0.6665, 0.166, 0.0569], ["Si", 0.8337, 0.5003, 0.0567], ["Si", 0.9998, 0.8334, 0.0562], ["Si", 0.0001, 0.3332, 0.0566], ["C", 0.1667, 0.5, 0.0708], ["C", 0.3333, 0.8333, 0.0708], ["C", 0.1667, 1.0, 0.0708], ["C", 0.3333, 0.3333, 0.0708], ["C", 0.5, 0.6667, 0.0708], ["C", 0.5, 0.1667, 0.0708], ["C", 0.6667, 0.5, 0.0708], ["C", 0.8333, 0.8333, 0.0708], ["C", 0.6667, 1.0, 0.0708], ["C", 0.8333, 0.3333, 0.0708], ["C", 0.0, 0.6667, 0.0708], ["C", 0.0, 0.1667, 0.0708], ["Si", 0.1667, 0.5, 0.1135], ["Si", 0.3333, 0.8333, 0.1135], ["Si", 0.1667, 1.0, 0.1135], ["Si", 0.3333, 0.3333, 0.1135], ["Si", 0.5, 0.6667, 0.1135], ["Si", 0.5, 0.1667, 0.1135], ["Si", 0.6667, 0.5, 0.1135], ["Si", 0.8333, 0.8333, 0.1135], ["Si", 0.6667, 1.0, 0.1135], ["Si", 0.8333, 0.3333, 0.1135], ["Si", 0.0, 0.6667, 0.1135], ["Si", 0.0, 0.1667, 0.1135], ["C", 0.1667, 0.6667, 0.1277], ["C", 0.3333, 0.0, 0.1277], ["C", 0.1667, 0.1667, 0.1277], ["C", 0.3333, 0.5, 0.1277], ["C", 0.5, 0.8333, 0.1277], ["C", 0.5, 0.3333, 0.1277], ["C", 0.6667, 0.6667, 0.1277], ["C", 0.8333, 0.0, 0.1277], ["C", 0.6667, 0.1667, 0.1277], ["C", 0.8333, 0.5, 0.1277], ["C", 0.0, 0.8333, 0.1277], ["C", 0.0, 0.3333, 0.1277], ["Si", 0.1667, 0.6667, 0.1703], ["Si", 0.3333, 0.0, 0.1703], ["Si", 0.1667, 0.1667, 0.1703], ["Si", 0.3333, 0.5, 0.1703], ["Si", 0.5, 0.8333, 0.1703], ["Si", 0.5, 0.3333, 0.1703], ["Si", 0.6667, 0.6667, 0.1703], ["Si", 0.8333, 0.0, 0.1703], ["Si", 0.6667, 0.1667, 0.1703], ["Si", 0.8333, 0.5, 0.1703], ["Si", 0.0, 0.8333, 0.1703], ["Si", 0.0, 0.3333, 0.1703], ["C", 1.0, 0.5, 0.1844], ["C", 0.1667, 0.8333, 0.1844], ["C", 0.0, 0.0, 0.1844], ["C", 0.1667, 0.3333, 0.1844], ["C", 0.3333, 0.6667, 0.1844], ["C", 0.3333, 0.1667, 0.1844], ["C", 0.5, 0.5, 0.1844], ["C", 0.6667, 0.8333, 0.1844], ["C", 0.5, 1.0, 0.1844], ["C", 0.6667, 0.3333, 0.1844], ["C", 0.8333, 0.6667, 0.1844], ["C", 0.8333, 0.1667, 0.1844], ["Si", 1.0, 0.5, 0.2271], ["Si", 0.1667, 0.8333, 0.2271], ["Si", 0.0, 0.0, 0.2271], ["Si", 0.1667, 0.3333, 0.2271], ["Si", 0.3333, 0.6667, 0.2271], ["Si", 0.3333, 0.1667, 0.2271], ["Si", 0.5, 0.5, 0.2271], ["Si", 0.6667, 0.8333, 0.2271], ["Si", 0.5, 1.0, 0.2271], ["Si", 0.6667, 0.3333, 0.2271], ["Si", 0.8333, 0.6667, 0.2271], ["Si", 0.8333, 0.1667, 0.2271], ["C", 0.1667, 0.6667, 0.2413], ["C", 0.3333, 0.0, 0.2413], ["C", 0.1667, 0.1667, 0.2413], ["C", 0.3333, 0.5, 0.2413], ["C", 0.5, 0.8333, 0.2413], ["C", 0.5, 0.3333, 0.2413], ["C", 0.6667, 0.6667, 0.2413], ["C", 0.8333, 0.0, 0.2413], ["C", 0.6667, 0.1667, 0.2413], ["C", 0.8333, 0.5, 0.2413], ["C", 0.0, 0.8333, 0.2413], ["C", 0.0, 0.3333, 0.2413], ["H", 0.1667, 0.6667, 0.2654], ["H", 0.3333, 0.0, 0.2654], ["H", 0.1667, 0.1667, 0.2654], ["H", 0.3333, 0.5, 0.2654], ["H", 0.5, 0.8333, 0.2654], ["H", 0.5, 0.3333, 0.2654], ["H", 0.6667, 0.6667, 0.2654], ["H", 0.8333, 0.0, 0.2654], ["H", 0.6667, 0.1667, 0.2654], ["H", 0.8333, 0.5, 0.2654], ["H", 0.0, 0.8333, 0.2654], ["H", 0.0, 0.3333, 0.2654], ["O", 0.6449, 0.4984, 0.7059], ["O", 0.9808, 0.914, 0.8415], ["O", 0.3307, 0.6698, 0.6543], ["Nb", 0.5129, 0.2808, 0.8181], ["Nb", 0.689, 0.7996, 0.9182], ["O", 0.151, 0.1836, 0.842], ["O", 0.4002, 0.268, 0.912], ["O", 0.7523, 0.8945, 0.8762], ["O", 0.16, 0.6508, 0.9155], ["O", 0.954, 0.6215, 0.8562], ["O", 0.476, 0.5448, 0.7658], ["O", 0.1266, 0.1491, 0.9005], ["O", 0.9533, 0.1675, 0.7929], ["Lu", 0.6513, 0.0196, 0.8704], ["O", 0.3863, 0.1745, 0.8485], ["O", 0.1667, 0.3523, 0.962], ["O", 0.5278, 0.6847, 0.7067], ["O", 0.7821, 0.8628, 0.7577], ["Nb", 0.0476, 0.2738, 0.8256], ["Nb", 0.9607, 0.3517, 0.6864], ["O", 0.831, 0.3549, 0.7135], ["Nb", 0.967, 0.8898, 0.7402], ["O", 0.7112, 0.4091, 0.8325], ["O", 0.8496, 0.1952, 0.6561], ["O", 0.9741, 0.7206, 0.7422], ["Lu", 0.5918, 0.4365, 0.9342], ["O", 0.907, 0.8639, 0.9103], ["O", 0.3203, 0.8759, 0.7306], ["Lu", 0.3556, 0.8465, 0.933], ["O", 0.0862, 0.7672, 0.8052], ["O", 0.0447, 0.9724, 0.7782], ["Lu", 0.5576, 0.783, 0.749], ["Lu", 0.3236, 0.3234, 0.8741], ["Lu", 0.7681, 0.2201, 0.7928], ["O", 0.837, 0.8284, 0.7043], ["O", 0.9184, 0.3441, 0.8317], ["O", 0.6069, 0.6138, 0.9071], ["O", 0.3636, 0.7117, 0.7823], ["O", 0.0194, 0.0253, 0.6544], ["O", 0.366, 0.1928, 0.788], ["O", 0.4405, 0.8792, 0.8483], ["O", 0.2773, 0.4684, 0.9005], ["O", 0.6824, 0.8282, 0.9606], ["O", 0.4928, 0.9968, 0.6554], ["Lu", 0.7851, 0.4804, 0.7421], ["O", 0.5672, 0.1314, 0.8177], ["O", 0.8082, 0.6599, 0.6541], ["O", 0.9892, 0.4864, 0.655], ["Nb", 0.1345, 0.1584, 0.6846], ["O", 0.1295, 0.0167, 0.7138], ["Lu", 0.4554, 0.0917, 0.755], ["Nb", 0.4231, 0.5608, 0.8028], ["O", 0.502, 0.5028, 0.6557], ["O", 0.5752, 0.7575, 0.8094], ["O", 0.8279, 0.1772, 0.9629], ["O", 0.4948, 0.9978, 0.9634], ["O", 0.4628, 0.4446, 0.8301], ["O", 0.7054, 0.0129, 0.8216], ["O", 0.2266, 0.9509, 0.9142], ["O", 0.1641, 0.8176, 0.9637], ["O", 0.0574, 0.0218, 0.9613], ["Nb", 0.4926, 0.9043, 0.8091], ["O", 0.5999, 0.0049, 0.7666], ["O", 0.5531, 0.8653, 0.9093], ["O", 0.4742, 0.1734, 0.7087], ["O", 0.787, 0.6753, 0.8032], ["O", 0.3249, 0.321, 0.6996], ["O", 0.6403, 0.3026, 0.7694], ["Nb", 0.1742, 0.4902, 0.9307], ["O", 0.676, 0.328, 0.9639], ["O", 0.4957, 0.498, 0.9651], ["O", 0.3363, 0.9338, 0.7911], ["Lu", 0.1838, 0.7339, 0.7653], ["O", 0.3197, 0.6553, 0.9612], ["Nb", 0.6899, 0.6964, 0.6809], ["Lu", 0.8485, 0.4116, 0.8717], ["O", 0.0055, 0.1933, 0.7038], ["O", 0.6677, 0.8174, 0.6537], ["Lu", 0.3252, 0.5263, 0.6852], ["Lu", 0.326, 0.9514, 0.6845], ["Nb", 0.2221, 0.101, 0.9328], ["O", 0.1595, 0.8361, 0.6551], ["O", 0.6352, 0.3293, 0.6548], ["Lu", 0.9922, 0.7108, 0.9298], ["O", 0.8122, 0.4835, 0.9151], ["O", 0.9837, 0.3632, 0.9109], ["O", 0.9164, 0.1488, 0.8631], ["O", 0.9871, 0.4828, 0.9621], ["Lu", 0.8207, 0.8956, 0.8054], ["Nb", 0.9662, 0.0072, 0.8756], ["Nb", 0.5061, 0.3278, 0.6843], ["O", 0.1312, 0.4826, 0.7068], ["Lu", 0.1945, 0.0064, 0.8149], ["O", 0.3524, 0.1745, 0.9655], ["Nb", 0.9048, 0.6067, 0.8152], ["Nb", 0.8152, 0.307, 0.9361], ["O", 0.9237, 0.4973, 0.7811], ["O", 0.1653, 0.3324, 0.6551], ["O", 0.2168, 0.4504, 0.8141], ["O", 0.329, 0.1673, 0.656], ["O", 0.827, 0.6565, 0.9624], ["O", 0.7048, 0.2044, 0.9011]]}, "definitions": "The barrier for holes is the channel's valence edge less the insulator's, and that for electrons is the insulator's conduction edge less the channel's. By our own rule, the glass's valence edge passes over one filled level for every 20 anions, which in oxides usually puts it 0.2 to 0.7 eV under the highest, and with nitrogen can put it further. Its conduction edge passes over up to as many empty levels that are spread over fewer than ten atoms.", "run_times": ["r²SCAN and HSE06 on the channel's crystal (8 atoms): 8 s on 16 vCPUs (Intel Xeon).", "melt, quench and vibrations of the glass with PET-MAD, 6 runs (102 atoms): 2,126 to 3,029 s each on 4 vCPUs (AMD EPYC).", "r²SCAN relaxation of the glass in the DFT code, 6 runs (102 atoms): 241 to 834 s each on 16 vCPUs (AMD EPYC, Intel Xeon).", "levels of the glass in the DFT code, once with HSE06 and twice with dielectric-dependent PBE0, 6 runs (102 atoms): 378 to 682 s each on 16 vCPUs (AMD EPYC, Intel Xeon).", "melt and quench of the insulator on the channel with PET-MAD, 10 runs (270 atoms): 638 to 2,855 s each on 16 vCPUs (AMD EPYC, Intel Xeon).", "r²SCAN relaxation of the stack in the DFT code, 10 runs (366 atoms): 293 to 807 s each on 16 vCPUs (AMD EPYC, Intel Xeon)."]}